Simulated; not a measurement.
{"reaction": "[Au(C₂H₃N₃)(H₂O)₃]³⁺ + C₂H₃N₃ ⇌ [Au(C₂H₃N₃)₂(H₂O)₂]³⁺ + H₂O", "what": "Binding of C₂H₃N₃, to give Au(III) with 2 × 1,2,4-triazole, at a net charge of +3", "ligand": {"name": "1,2,4-triazole", "as_a_neutral_molecule": "C₂H₃N₃", "SMILES_without_its_movable_protons,_and_with_its_donors_numbered": "c1[n:3]c[n-:1][n:2]1"}, "about": "An equilibrium in water at 25 °C and infinite dilution, of the sort that decides what wet etches, cleans and polishes dissolve and keep in solution. A complex here has one central atom, and is given in its lowest form found, with whatever number of bound waters that has. Ions and ligands are crossed to fill series, so many of these species would really precipitate, polymerise or react further, or form too slowly to be seen, and none of that is considered.", "series": ["Binding of C₂H₃N₃, to give M(III) with 2 × 1,2,4-triazole, at a net charge of +3", "Binding of L, with a charge of 0, to give Au(III) with 2 × L, at a net charge of +3", "Binding of C₂H₃N₃, to give Au(III) with n × 1,2,4-triazole, at a net charge of +3"], "method": {"solvent": "There are two models of the water, both inside a continuum. The fuller one gives each solute 12 explicit outer waters, beyond any that are bound to its centre. The other has no outer waters. The continuum has no hydrogen bonds, and hydrates small or highly charged ions too weakly, so without outer waters a reaction that neutralises charge is often too favourable by many powers of ten.", "structures": "The learned potential OrbMol-v2, with a cheap continuum and corrections from DFT, searched the number of bound waters, the donors, the protons' places, the shape and the conformation. The lowest forms were then relaxed in B3LYP-D4 by PySCF, in C-PCM water with SMD's radii, with def2-SVP on H to F, def2-TZVP on heavier atoms (less the main groups' f functions), and diffuse functions on N, chalcogens and halogens. They were ranked by their free energy in ωB97M-V, the main method, less 8 kJ/mol for each bound water, which is our estimate of its gain from outer waters. The lowest was given outer waters, as were any close second and any likely form with one or two more bound waters, which may last only among outer ones. The lowest of those was then taken, by that method and the potential's vibrations, or by DFT's own where those were in doubt. It's used in every method. The model with no outer waters uses the form from which that cluster was begun, which needn't be its own lowest. Except under its clusters, a species is described below as it is with no outer waters.", "outer_waters": "The learned potential searched about 250 arrangements of the outer waters on that form, and B3LYP-D4 relaxed the whole of the likeliest cluster in which the solute keeps its protons and ligands. Its vibrations are from one-sided differences of DFT's forces, less the potential's estimate of their anharmonic error. A solute X has the chemical potential of X(H₂O)₁₂, less that of (H₂O)₁₂ at a twelfth of the liquid's concentration. One minimum so stands for the liquid's many arrangements. Bound waters may come off as it relaxes, which leaves more than 12 outer ones, and those further ones are subtracted at water's own chemical potential. The solute's conformation isn't searched again among the waters, so it may keep an inner hydrogen bond that they would really open. A free ligand, or an ion with only water's ligands, usually has the mean of two or three independent searches. Any CCSD(T) value with outer waters is ωB97M-V's, plus what CCSD(T) changes in the reaction without them, in which each proton is for this counted as H₃O⁺ less H₂O. There is none if a species has another form among the waters.", "free_energies": "All methods share the terms for nuclear motion: a rigid rotor with B3LYP-D4's unscaled harmonic vibrations, from differences of its forces, with Grimme's free-rotor entropy for modes under about 100 cm⁻¹. Small imaginary wavenumbers, which waters' nearly free turns often give, count as real. The terms include the spin's multiplicity and the symmetry number, which for a complex and its clusters is that of its donors on the nearest ideal polyhedron, halved if it's chiral and its ligand isn't. A linear complex has the whole molecule's, if that is larger. Other forms, conformers and orbital degeneracy aren't counted. Solutes are at 1 mol/L, and water is the pure liquid.", "energies": "Final energies are single points by PySCF, in the def2-TZVPD basis with density fitting, in SMD's continuum of water at 25 °C, with SMD18's radii for Br and I and at least 2 Å for each metal. Elements past Kr have def2's scalar-relativistic core potentials, and there is no other relativity, no spin–orbit coupling and no counterpoise correction. The second continuum is C-PCM, with 1.2 times the van der Waals radii (1.32 Å for H, and at least 2.4 Å for metals) and no surface tensions. The values in a vacuum are on the same structures. There most ions with two or more negative charges don't bind their last electrons, which only the basis holds in. CCSD(T) is a composite estimate of its basis limit in a vacuum, with ωB97M-V's solvation energy added: Hartree–Fock in quadruple zeta, MP2's correlation extrapolated from triple and quadruple zeta (both by PySCF), and Psi4's DLPNO-CCSD(T) less its local MP2 in triple zeta, with its normal cut-offs, but for a tight one on pairs and looser ones on triples. The bases are jun-cc-pV(n+d)Z for H, B to F and Al to Cl, cc-pwCVnZ for the d block, and aug-cc-pwCVnZ less its highest diffuse shell for the heavier p block, with core potentials from Cu on. The d block's outer cores and the heavier p block's d shells are correlated, and other cores are frozen. On 14 small reactions of ours, the local approximation was 0.014 eV (0.6% of their mean size) from canonical CCSD(T) on average, and at most 0.04 eV (3%), and bound every complex a little too weakly.", "water": "With outer waters, a water molecule's chemical potential is the step from (H₂O)₁₂ to (H₂O)₁₃, by the means of about 16 searches of each. Without them, it's that of one molecule in the continuum, at 55.34 mol/L.", "properties": "Charges, spins and Wiberg's bond orders are of ωB97M-V's orbitals in SMD, in intrinsic atomic orbitals that are built on the free atoms' Hartree–Fock orbitals. The frontier levels are that calculation's too, where the lowest empty one is often a diffuse state, and the dipole is about the centre of mass.", "tests": "Of 464 species that were searched again with twice the starts, 13 came out over 14 kJ/mol lower with outer waters, which is 2.5 powers of ten in a constant, and 13 as much higher. The largest fall was 25 kJ/mol. Of 925 searches of outer waters on ions that had several, 1 ended over 25 kJ/mol above their middle one, or the lower of two. Such a stray is left out, but wouldn't be noticed in a complex with a ligand, which nearly always has only one. In 189 reactions with no outer waters, ωB97M-V/def2-QZVPPD was 2.9 kJ/mol from the main method on average (4.2% of their free energies' mean size). In 189 reactions with no outer waters, ωB97M-V by Psi4 was 0.9 kJ/mol from the main method on average (1.3% of their free energies' mean size).", "runs": "The runs below include those on rival forms, whose warnings needn't apply to the forms that are used."}, "results": [{"model": "with 12 outer waters", "equation": "[Au(C₂H₃N₃)(H₂O)₃]³⁺ + C₂H₃N₃ ⇌ [Au(C₂H₃N₃)₂(H₂O)₂]³⁺ + H₂O", "known_error": "Against 553 binding constants that were measured, or follow from measured constants, ωB97M-V's values with 12 outer waters were 2.5 powers of ten off on average (50% of their mean size), with a mean error of +1.8. The other methods' average misses were: PBE0-D3(BJ) 3.3, r²SCAN-D4 2.9, CCSD(T) 2.5 (on 131). Between like-charged cases that differ only in the ion or the ligand, the 2741 changes were off by 67% of their measured mean size, and 92% of the 1754 of a power of ten or more had the right sign. Within one oxidation state, the 2708 changes were off by 67% of their measured mean size, and 92% of the 1736 of a power of ten or more had the right sign. The check of ωB97M-V, whose marks were 2 powers of ten, 50% and 85%, was missed. For the 270 with a ligand that we class, like this one, as binding by one donor, the mean error was +0.3, with a standard deviation of 1.9. Too few have this case's charges or this ion or this ligand to give an error for those.", "scatter": "Independent searches of one solute's outer waters scatter by about 6 kJ/mol, which here is a standard deviation of about 1.5 in the value.", "log₁₀ K of binding": {"ωB97M-V": 9.5, "PBE0-D3(BJ)": 8.8, "r²SCAN-D4": 7.9, "CCSD(T)": 10.5}, "agreement": "The 4 methods agree in sign, and span 2.6, or 27% of ωB97M-V's value. They share the structures and the model of the water, whose errors aren't in that spread."}, {"model": "with no outer waters", "equation": "[Au(C₂H₃N₃)(H₂O)₃]³⁺ + C₂H₃N₃ ⇌ [Au(C₂H₃N₃)₂(H₂O)₂]³⁺ + H₂O", "known_error": "Against 553 binding constants that were measured, or follow from measured constants, ωB97M-V's values with no outer waters were 9.3 powers of ten off on average (185% of their mean size), with a mean error of +9.3. The other methods' average misses were: PBE0-D3(BJ) 10.0, r²SCAN-D4 10.1, LC-ωPBE-D3(BJ) 10.4, CCSD(T) 9.1 (on 188). Between like-charged cases that differ only in the ion or the ligand, the 2741 changes were off by 121% of their measured mean size, and 93% of the 1754 of a power of ten or more had the right sign. Within one oxidation state, the 2708 changes were off by 120% of their measured mean size, and 93% of the 1736 of a power of ten or more had the right sign. The check of ωB97M-V, whose marks were 2 powers of ten, 50% and 85%, was missed. For the 270 with a ligand that we class, like this one, as binding by one donor, the mean error was +6.9, with a standard deviation of 5.1. Too few have this case's charges or this ion or this ligand to give an error for those.", "log₁₀ K of binding": {"ωB97M-V": 13.2, "PBE0-D3(BJ)": 14.1, "r²SCAN-D4": 13.2, "LC-ωPBE-D3(BJ)": 14.8, "CCSD(T)": 14.2}, "agreement": "The 5 methods agree in sign, and span 1.6, or 12% of ωB97M-V's value. They share the structures and the model of the water, whose errors aren't in that spread.", "in_another_continuum": {"ωB97M-V in C-PCM": 18.6}}], "free_energy's_parts_kJ_per_mol": {"ωB97M-V energy in a vacuum": -308.8, "ωB97M-V SMD solvation": 214.7, "B3LYP-D4 nuclear motion, with spin and symmetry": 18.9, "total with no outer waters": -75.2, "ωB97M-V change to the model with outer waters": 21.0, "total with 12 outer waters": -54.2}, "species": [{"species": "[Au(C₂H₃N₃)(H₂O)₃]³⁺", "spin": "singlet", "spins_tried": ["singlet"], "coordination_number": 4, "shape": "square planar", "opposite_each_other": ["H₂O and H₂O", "H₂O and ring N (like atom 1) of C₂H₃N₃"], "bonds_to_the_centre": [{"donor": "ring N (like atom 1) of C₂H₃N₃", "B3LYP-D4_lengths_Å": [1.986], "ωB97M-V_bond_orders": [0.51]}, {"donor": "H₂O", "B3LYP-D4_lengths_Å": [2.008, 2.017, 2.035], "ωB97M-V_bond_orders": [0.42, 0.39, 0.33]}], "ωB97M-V_charges_e": {"Au": 1.57, "C₂H₃N₃": 0.53, "H₂O, on average": 0.3}, "the_ligands'_movable_protons_are_on": {"ring N (like atom 3)": 1}, "most_positive_proton": {"on": "O", "ωB97M-V_charge_e": 0.483, "B3LYP-D4_bond_length_Å": 0.982}, "ωB97M-V_levels_eV": {"highest filled": -11.612, "lowest empty": -2.846}, "ωB97M-V_dipole_D": 6.09, "ωB97M-V_SMD_solvation_energy_kJ_per_mol": -1892.6, "CCSD_T1_diagnostic": 0.016, "B3LYP-D4_zero_point_energy_kJ_per_mol": 370.7, "symmetry_number": 2, "searched": {"relaxations by the learned potential": 176, "constitutions ranked by DFT": 9, "forms that DFT began to relax": 9}, "other_forms": [{"form": "[Au(C₂H₄N₃)(OH)(H₂O)₂]³⁺", "spin": "singlet", "shape": "square planar", "donors": {"ring N (like atom 1) of C₂H₄N₃": 1, "H₂O": 2, "OH": 1}, "the_ligands'_movable_protons_are_on": {"ring N (like atom 3)": 1, "ring N (like atom 1)": 1}, "free_energy_above_it_with_no_outer_waters_kJ_per_mol": {"ωB97M-V": -6.8, "PBE0-D3(BJ)": -7.0, "r²SCAN-D4": -8.0, "LC-ωPBE-D3(BJ)": -8.2}}], "forms_compared_with_outer_waters": {"about": "Each is from its own search, and as DFT left it. Their free energies are by ωB97M-V and the learned potential's vibrations, and are unsure by about 10 kJ/mol. ", "forms": [{"form": "[Au(C₂H₃N₃)(H₂O)₃]³⁺", "spin": "singlet", "shape": "square planar", "donors": {"ring N (like atom 1) of C₂H₃N₃": 1, "H₂O": 3}, "the_ligands'_movable_protons_are_on": {"ring N (like atom 3)": 1}, "free_energy_kJ_per_mol": 0}, {"form": "[Au(C₂H₄N₃)(OH)(H₂O)₂]³⁺", "spin": "singlet", "shape": "square planar", "donors": {"ring N (like atom 1) of C₂H₄N₃": 1, "H₂O": 2, "OH": 1}, "the_ligands'_movable_protons_are_on": {"ring N (like atom 3)": 1, "ring N (like atom 1)": 1}, "free_energy_kJ_per_mol": 31}]}, "its_clusters_with_outer_waters": [{"hydrogen_bonds_given_to_the_outer_waters": 7, "hydrogen_bonds_taken_from_them": 1, "ωB97M-V_charge_on_them_e": 0.91, "B3LYP-D4_bonds_to_the_centre_Å": {"ring N (like atom 1) of C₂H₃N₃": [1.997], "H₂O": [2.001, 2.005, 2.007]}, "ωB97M-V_chemical_potential_less_that_with_no_outer_waters_kJ_per_mol": -127.4}]}, {"species": "C₂H₃N₃", "spin": "singlet", "the_ligands'_movable_protons_are_on": {"ring N (like atom 1)": 1}, "most_positive_proton": {"on": "N", "ωB97M-V_charge_e": 0.378, "B3LYP-D4_bond_length_Å": 1.02}, "ωB97M-V_most_negative_donor's_charge_e": -0.51, "ωB97M-V_levels_eV": {"highest filled": -10.079, "lowest empty": 1.347}, "ωB97M-V_dipole_D": 4.02, "ωB97M-V_SMD_solvation_energy_kJ_per_mol": -46.5, "CCSD_T1_diagnostic": 0.0138, "B3LYP-D4_zero_point_energy_kJ_per_mol": 157.5, "symmetry_number": 1, "searched": {"relaxations by the learned potential": 132, "constitutions ranked by DFT": 2, "forms that DFT began to relax": 2}, "its_clusters_with_outer_waters": [{"hydrogen_bonds_given_to_the_outer_waters": 1, "hydrogen_bonds_taken_from_them": 3, "ωB97M-V_charge_on_them_e": -0.1, "ωB97M-V_chemical_potential_less_that_with_no_outer_waters_kJ_per_mol": 20.5}, {"hydrogen_bonds_given_to_the_outer_waters": 1, "hydrogen_bonds_taken_from_them": 3, "ωB97M-V_charge_on_them_e": -0.1, "ωB97M-V_chemical_potential_less_that_with_no_outer_waters_kJ_per_mol": 21.4}, {"hydrogen_bonds_given_to_the_outer_waters": 1, "hydrogen_bonds_taken_from_them": 2, "ωB97M-V_charge_on_them_e": -0.1, "ωB97M-V_chemical_potential_less_that_with_no_outer_waters_kJ_per_mol": 20.8}]}, {"species": "[Au(C₂H₃N₃)₂(H₂O)₂]³⁺", "spin": "singlet", "spins_tried": ["singlet"], "coordination_number": 4, "shape": "square planar", "opposite_each_other": ["H₂O and ring N (like atom 1) of C₂H₃N₃", "H₂O and ring N (like atom 1) of C₂H₃N₃"], "bonds_to_the_centre": [{"donor": "ring N (like atom 1) of C₂H₃N₃", "B3LYP-D4_lengths_Å": [1.986, 1.993], "ωB97M-V_bond_orders": [0.5, 0.5]}, {"donor": "H₂O", "B3LYP-D4_lengths_Å": [2.041, 2.045], "ωB97M-V_bond_orders": [0.34, 0.32]}], "ωB97M-V_charges_e": {"Au": 1.52, "C₂H₃N₃, on average": 0.48, "H₂O, on average": 0.26}, "the_ligands'_movable_protons_are_on": {"ring N (like atom 3)": 2}, "most_positive_proton": {"on": "O", "ωB97M-V_charge_e": 0.475, "B3LYP-D4_bond_length_Å": 0.98}, "ωB97M-V_levels_eV": {"highest filled": -11.382, "lowest empty": -2.387}, "ωB97M-V_dipole_D": 6.21, "ωB97M-V_SMD_solvation_energy_kJ_per_mol": -1693.6, "CCSD_T1_diagnostic": 0.0158, "B3LYP-D4_zero_point_energy_kJ_per_mol": 467.3, "symmetry_number": 2, "searched": {"relaxations by the learned potential": 264, "constitutions ranked by DFT": 19, "forms that DFT began to relax": 9}, "other_forms": [{"form": "[Au(C₂H₃N₃)(C₂H₄N₃)(OH)(H₂O)]³⁺", "spin": "singlet", "shape": "square planar", "donors": {"ring N (like atom 1) of C₂H₄N₃": 1, "ring N (like atom 1) of C₂H₃N₃": 1, "H₂O": 1, "OH": 1}, "the_ligands'_movable_protons_are_on": {"ring N (like atom 3)": 2, "ring N (like atom 1)": 1}, "free_energy_above_it_with_no_outer_waters_kJ_per_mol": {"ωB97M-V": 0.0, "PBE0-D3(BJ)": -1.8, "r²SCAN-D4": -2.7, "LC-ωPBE-D3(BJ)": -1.1}}], "B3LYP-D4_harmonic_wavenumbers_cm⁻¹": "39 64 68 109 135 154 187 224 229 266 270 280 303 328 368 497 503 628 631 674 682 716 718 738 831 888 891 914 915 972 975 978 982 989 998 1090 1107 1118 1120 1196 1201 1235 1244 1357 1365 1450 1453 1538 1545 1567 1582 1592 1636 3287 3290 3292 3298 3314 3542 3549 3636 3671 3704", "B3LYP-D4_atoms_Å": "Au 0.000 0.000 0.000; C 1.309 -3.448 1.595; N 0.196 -3.311 2.375; C -0.410 -2.176 2.006; N 0.333 -1.663 1.033; N 1.407 -2.441 0.763; H 2.006 -4.282 1.668; H -1.326 -1.756 2.420; C 1.663 2.958 2.129; N 2.098 1.954 2.941; C 1.656 0.797 2.429; N 0.972 1.112 1.337; N 0.970 2.455 1.140; H 1.868 4.015 2.290; H 1.835 -0.194 2.841; O -0.377 1.718 -1.034; O -1.065 -1.098 -1.357; H 0.019 1.716 -1.931; H -0.535 -1.795 -1.797; H -0.122 -3.949 3.108; H 2.663 2.054 3.789; H 0.051 2.455 -0.516; H -1.448 -0.546 -2.071", "forms_compared_with_outer_waters": {"about": "Each is from its own search, and as DFT left it. Their free energies are by ωB97M-V and the learned potential's vibrations, and are unsure by about 10 kJ/mol. ", "forms": [{"form": "[Au(C₂H₃N₃)₂(H₂O)₂]³⁺", "spin": "singlet", "shape": "square planar", "donors": {"ring N (like atom 1) of C₂H₃N₃": 2, "H₂O": 2}, "the_ligands'_movable_protons_are_on": {"ring N (like atom 3)": 2}, "free_energy_kJ_per_mol": 0}, {"form": "[Au(C₂H₃N₃)(C₂H₄N₃)(OH)(H₂O)]³⁺", "spin": "singlet", "shape": "square planar", "donors": {"ring N (like atom 1) of C₂H₄N₃": 1, "ring N (like atom 1) of C₂H₃N₃": 1, "H₂O": 1, "OH": 1}, "the_ligands'_movable_protons_are_on": {"ring N (like atom 3)": 2, "ring N (like atom 1)": 1}, "free_energy_kJ_per_mol": 34}]}, "its_clusters_with_outer_waters": [{"hydrogen_bonds_given_to_the_outer_waters": 6, "hydrogen_bonds_taken_from_them": 2, "ωB97M-V_charge_on_them_e": 0.65, "B3LYP-D4_bonds_to_the_centre_Å": {"ring N (like atom 1) of C₂H₃N₃": [2.0, 2.002], "H₂O": [2.009, 2.012]}, "ωB97M-V_chemical_potential_less_that_with_no_outer_waters_kJ_per_mol": -94.5}], "the_first_cluster's_B3LYP-D4_atoms_Å": "Au 0.000 0.000 0.000; C 0.677 -3.822 1.093; N -0.468 -3.664 1.812; C -0.893 -2.413 1.588; N -0.027 -1.849 0.760; N 0.964 -2.719 0.442; H 1.264 -4.738 1.069; H -1.782 -1.945 2.006; C 0.474 1.785 3.607; N 1.718 1.241 3.519; C 1.763 0.574 2.357; N 0.580 0.719 1.776; N -0.237 1.476 2.549; H 0.127 2.390 4.443; H 2.608 0.014 1.963; O 0.181 1.859 -0.738; O -0.565 -0.795 -1.759; H 0.432 1.875 -1.727; H 0.204 -0.747 -2.446; H -0.938 -4.386 2.427; H 2.503 1.329 4.225; H -0.668 2.463 -0.619; H -1.411 -0.348 -2.142; O 0.792 1.940 -3.247; H 1.136 1.027 -3.418; H 1.519 2.550 -3.448; O -1.824 3.362 -0.522; H -1.524 4.277 -0.287; H -2.323 3.016 0.261; O 1.456 -0.675 -3.296; H 2.119 -1.016 -2.640; H 1.463 -1.287 -4.076; O -2.719 0.271 -2.595; H -2.517 1.191 -2.933; H -3.168 -0.203 -3.312; O -1.624 -5.564 3.366; H -1.709 -5.316 4.301; H -2.525 -5.798 3.089; O 3.003 -1.641 -1.290; H 2.357 -2.064 -0.679; H 3.419 -0.940 -0.765; O -1.962 2.734 -3.267; H -1.012 2.538 -3.404; H -2.004 3.076 -2.348; O -3.174 -0.248 0.197; H -3.139 0.014 -0.742; H -3.137 0.592 0.700; O 1.480 -2.356 -5.435; H 1.479 -1.896 -6.290; H 0.702 -2.936 -5.470; O -0.978 5.866 0.123; H -0.016 5.967 0.039; H -1.346 6.551 -0.458; O -2.831 2.117 1.648; H -1.968 1.930 2.089; H -3.418 2.479 2.328; O 3.681 1.522 5.366; H 3.950 0.690 5.789; H 4.503 1.896 5.010"}], "run_times": ["a search by a learned potential (OrbMol-v2, with a cheap continuum), with single points and forces by B3LYP-D4 in C-PCM water in PySCF (21 atoms): 345 s on 8 vCPUs (AMD EPYC).", "relaxation of the likeliest forms by B3LYP-D4 in C-PCM water, in PySCF, 2 runs (18 to 26 atoms): 523 to 954 s each on 8 vCPUs (AMD EPYC, Intel Xeon).", "a search by a learned potential (OrbMol-v2, with a cheap continuum), with single points by B3LYP-D4 in C-PCM water in PySCF, 2 runs (3 to 8 atoms): 18 to 58 s each on 8 vCPUs (AMD EPYC).", "relaxation of the likeliest forms by B3LYP-D4 in C-PCM water, in PySCF, 2 runs (3 to 8 atoms): 17 to 44 s each on 4 vCPUs (AMD EPYC).", "vibrations by B3LYP-D4 in C-PCM water, in PySCF, 2 runs (3 to 8 atoms): 5 to 62 s each on 4 vCPUs (AMD EPYC).", "def2-TZVPD single points in PySCF, in four functionals in SMD water, and in ωB97M-V also in C-PCM and a vacuum, 10 runs (3 to 23 atoms): 11 to 1,302 s each on 4 vCPUs (AMD EPYC, Intel Xeon).", "vibrations by B3LYP-D4 in C-PCM water, in PySCF, 4 runs (18 to 23 atoms): 253 to 766 s each on 16 vCPUs (AMD EPYC).", "a search of outer waters by a learned potential (OrbMol-v2, with a cheap continuum), 7 runs (44 to 59 atoms): 694 to 1,547 s each on 32 vCPUs (AMD EPYC, Intel Xeon).", "relaxation with outer waters by B3LYP-D4 in C-PCM water, in PySCF, 7 runs (44 to 59 atoms): 395 to 2,372 s each on 16 vCPUs (AMD EPYC, Intel Xeon).", "def2-TZVPD single points in PySCF, in three functionals in SMD water, 5 runs (44 to 54 atoms): 509 to 1,435 s each on 16 vCPUs (AMD EPYC).", "vibrations with outer waters by B3LYP-D4 in C-PCM water, in PySCF, 8 runs (44 to 59 atoms): 1,163 to 3,622 s each on 32 vCPUs (AMD EPYC, Intel Xeon).", "a search by a learned potential (OrbMol-v2, with a cheap continuum), with single points and forces by B3LYP-D4 in C-PCM water in PySCF (26 atoms): 460 s on 16 vCPUs (Intel Xeon).", "def2-TZVPD single points in PySCF, in three functionals in SMD water, 2 runs (59 atoms): 1,146 to 2,591 s each on 32 vCPUs (AMD EPYC)."]}